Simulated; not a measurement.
{"formula": "TlTaS3", "space_group": "Pnma", "property": "point defect", "of": {"defect": "interstitial Tl"}, "method": {"name": "DD-RSH-CAM supercell at one k-point, with the atoms held where r²SCAN left them after a search in PBEsol, and corrected for its size", "program": "VASP 6.6.1, with our DFT code for the band gap and the permittivities, and pydefect 0.10.1 for the correction"}, "notes": ["Charges from +1 to −1 were calculated, in a supercell of 60 atoms whose images lie 10.0 Å apart. There, at one mean-value k-point, away from Γ, VASP relaxed seven defect structures with PBEsol, and then, with r²SCAN, the best at each charge that the defect held. A relaxation stops, often at its first step in the second functional, once it is predicted to gain under 4 meV more in the first or 8 meV in the second, and that gain is counted. One that runs out of steps may have up to 50 meV left. The size correction (after Kumagai and Oba) uses a static permittivity of 20 to over 200 by axis.", "Only its likeliest places were calculated, so a lower one may have been missed. Only the nearest neighbours are listed, so longer bonds may be left out."], "caution": "Some of these results are doubtful; see the notes after them.", "values": {"host_band_gap_eV": 1.16, "stable_charges": null, "transition_levels": [{"charges": "+1/0", "above_valence_band_eV": null, "below_conduction_band_eV": null}]}, "structure": {"cell": {"a": 9.34, "b": 3.519, "c": 14.456}, "sites": [["Tl", "4c", 0.0253, 0.25, 0.1726], ["Ta", "4c", 0.3389, 0.25, 0.9305], ["S", "4c", 0.2461, 0.25, 0.7875], ["S", "4c", 0.3082, 0.25, 0.5], ["S", "4c", 0.479, 0.25, 0.0982]], "relaxed_in": "r²SCAN", "starting_structure": "a measured one from the Crystallography Open Database"}, "ground_state": {"method": "r²SCAN", "program": "our DFT code", "energy_above_hull_meV_per_atom": 0, "magnetic_order": "none"}, "notes_on_the_results": {"notes": ["VASP then ran DD-RSH-CAM on two of the defect's structures and on the perfect cell, with the atoms held. Those are the states that were stable in r²SCAN or might become so, and the hybrid hasn't tested any other charge. The valence-band top is the perfect cell's highest level, moved by r²SCAN's step from its k-point to the true top, and the gap of 1.2 eV is DD-RSH-CAM's by our DFT code. These values leave out spin–orbit coupling, which hardly changes the ground state's gap. DD-RSH-CAM's share of exact exchange falls from 100% at short range to 11% at long range, which is the inverse of the crystal's electronic permittivity, and is half way between at 0.4 Å. Where a band edge is made of d levels whose shell isn't full, DD-RSH-CAM's gap can be far too wide: by 1 to 3 eV in the monoxides from MnO to NiO (Liu et al., 2020, J. Phys.: Condens. Matter 32, 015502). In our tests it is 0.7 eV too wide in TiO₂, whose shell is empty, and in LiCoO₂, whose cobalt has no moment, it is 6.5 eV where HSE06 gives 4.2.", "The study in r²SCAN has these doubts. A separate search, for the crystal's doping limits, found this defect lower, with a formation energy at the valence-band top of −0.96 eV at a charge of +4, −0.81 eV at +3 and 0.03 eV at +2. So which charges are stable isn't settled, nor is any level or energy that this undercuts. The hybrid ran only on its structures, so a level beside a charge of +4, +3 and +2 isn't settled here either.", "As the Fermi level rises through the gap, the defect's charge seems to go from +1 to 0. (+1/0) isn't settled: at a charge of 0, not every starting structure settled in the search for a distortion that traps its electron. It isn't known whether the defect can turn negative.", "Counting from the valence-band top, the study from r²SCAN's energies, in HSE06's gap of 1.1 eV, has (+1/0) not settled.", "At a charge of +1, it has 5 S at 2.73 to 3.23 Å and 1 Tl at 3.01 Å, and one Tl atom has moved 1.2 Å away from it.", "In DD-RSH-CAM some of the charge is in a band at a charge of 0, so that state is left out.", "These further numbers aren't settled. A state at a charge of 0 isn't counted, since some of the charge is in a band. If it is counted, then by DD-RSH-CAM's own states, at +1 and 0, (+1/0) lies 0.32 eV inside the conduction band. The energy of so spread an electron depends on the cell. At its one k-point, the perfect crystal's lowest empty level lies 0.47 eV above the conduction-band bottom, and the electron gains up to 0.17 eV by exchange with itself.", "The remaining notes are on the crystal's structure and ground state.", "Without spin–orbit coupling, a narrow gap in r²SCAN of a compound of Sb, Te, Hg or Tl can be too wide as well as too narrow."], "on_the_method": {"known_error": "This sort of defect wasn't checked systematically, but donors' levels deeper than 0.1 eV were 0.4 eV from measured ones on average, and anion vacancies' 0.2 eV."}}, "run_times": {"this_property": ["Our DFT code, r²SCAN DFPT permittivity and Born charges with their ground state (20 atoms, 84 k-points, 384-point k-mesh for the density and further k-points of its own for the field's response): 3.4 min on 16 vCPUs (AMD EPYC).", "Our DFT code, RPA@r²SCAN dielectric matrix at one q-point with its ground state (20 atoms, 3 k-points, 1,982 empty bands, 150 eV screening cutoff): 1.9 min on 16 vCPUs (Intel Xeon).", "Our DFT code, DD-RSH-CAM single point, 2 runs (20 atoms, 32 k-points): 64 s to 1.7 min each on 32 vCPUs (AMD EPYC).", "Our DFT code, DD-RSH-CAM's screened stand-in single point with band energies (20 atoms, 32 k-points, bands at 3 k-points): 2.8 min on 32 vCPUs (AMD EPYC).", "Our DFT code, r²SCAN single point (20 atoms, 20 k-points): 9 s on 4 vCPUs (AMD EPYC).", "Our DFT code, r²SCAN single point (20 atoms, 84 k-points): 19 s on 4 vCPUs (AMD EPYC).", "Our DFT code, HSE06 single point with band energies (20 atoms, 32 k-points, bands at 3 k-points): 2.1 min on 32 vCPUs (AMD EPYC).", "Our DFT code, HSE06 single point (20 atoms, 32 k-points): 93 s on 32 vCPUs (AMD EPYC).", "Our DFT code, r²SCAN single point with band energies (20 atoms, 48 k-points, bands at 4 k-points): 17 s on 4 vCPUs (AMD EPYC).", "Our DFT code, r²SCAN DFPT Γ-point phonons, permittivity and Born charges with their ground state (20 atoms, 84 k-points, 384-point k-mesh for the density and further k-points of its own for the field's response): 4.6 min on 16 vCPUs (AMD EPYC).", "Our DFT code, r²SCAN DFPT Γ-point phonons with their ground state (20 atoms, 330 k-points): 4.2 min on 16 vCPUs (AMD EPYC).", "pydefect, finite-size charge corrections, 9 runs: 2 to 4 s each on 4 vCPUs (AMD EPYC), summing to 31 s.", "Its runs, timed or not, include those on the perfect crystal, and the semilocal search for the defect's structures."]}}